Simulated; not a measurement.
{"series": "Wet etching by HF, with 4 further water molecules: MO₂(OH)–OMO₂OH", "what_changes": "the element M", "about": "These values are gathered from the members' own records, and the series may have further members that aren't given here. A pair of members is compared in the methods that have both. The methods disagree on it if two put it in opposite orders, each by more than any stated margin, and it's otherwise too close to tell if one is within that margin. Signs are counted likewise. A percentage is null where the mean size is within the margin. Agreement between methods doesn't show that they're right.", "quantities": [{"quantity": "the free-energy barrier at 25 °C, in kJ/mol, as the largest rise from the separate reactants, their complex or an intermediate", "methods_and_checks": ["Each cluster is a free molecule, whose name gives the bond that breaks after a dash, or as atoms 1 and 2 of its SMILES, and one step's rate isn't a film's etch rate. The functionals' values are def2-TZVPD single points by PySCF 2.15.1, in SMD water unless another continuum is named, on B3LYP-D4's structures, which a learned potential proposed, and with B3LYP-D4's vibrations. Any CCSD(T) is Psi4 1.11's DLPNO, with MP2's correction to the basis limit and ωB97M-V's solvation. The separate reactants are the cluster alone, and the etchant with its waters, each at 1 mol/L but for water, which is pure. Every method's barrier is along the path whose top is the lowest found by ωB97M-V, though it may start from a minimum beside that path, and every method's highest free energy is on that same path, which needn't be the lowest by the other methods. These calculations missed their check against measurements. ωB97M-V's barriers are 13 kJ/mol (17%) off on average for molecules in water, and order 49 of 53 clearly different pairs rightly, but its differences are about as far off as the measured ones are large. Against films' etch rates it's 27 kJ/mol (30%) off for Si, Ge and their compounds, and 44 (54%) too low for metals' oxides. It orders only 24 of 35 clear pairs of films rightly, and wrongly makes nitride faster than silica in dilute HF, and Ge slower than Si in H₂O₂.", "A metal starts with at most four neighbours here, fewer than it has in many solids, and so may react far more easily than its film. Its levels include its uptake of water, which is taken to be fast, so they aren't like for like with a nonmetal's. It can take up only the case's own few waters, which it shares with any second metal, so it may still have too few."], "members": [{"member": "MoO₂(OH)–OMoO₂OH", "note": "Binding first.", "ωB97M-V": 55.1, "PBE0-D3(BJ)": 50.3, "r²SCAN-D4": 40.6, "LC-ωPBE-D3(BJ)": 54.4, "ωB97M-V in C-PCM": 53.7}, {"member": "WO₂(OH)–OWO₂OH", "note": "Binding first.", "ωB97M-V": 56.6, "PBE0-D3(BJ)": 50.4, "r²SCAN-D4": 53.3, "LC-ωPBE-D3(BJ)": 55.2, "ωB97M-V in C-PCM": 57.5}], "agreement": {"margin": 4.0, "all methods": {"on_each_member's_sign": {"agree": 2, "disagree": 0}, "on_each_pair's_order": {"agree": 0, "disagree": 0, "too_close_to_tell": 1}}, "PBE0-D3(BJ) against ωB97M-V": {"on_each_member's_sign": {"agree": 2, "disagree": 0}, "on_each_pair's_order": {"agree": 0, "disagree": 0, "too_close_to_tell": 1}, "mean_difference": -5.5, "mean_absolute_difference_as_percent_of_the_mean_size": 9.8, "mean_absolute_difference_in_changes_between_members_as_percent_of_their_mean_size": null}, "r²SCAN-D4 against ωB97M-V": {"on_each_member's_sign": {"agree": 2, "disagree": 0}, "on_each_pair's_order": {"agree": 0, "disagree": 0, "too_close_to_tell": 1}, "mean_difference": -8.9, "mean_absolute_difference_as_percent_of_the_mean_size": 15.9, "mean_absolute_difference_in_changes_between_members_as_percent_of_their_mean_size": null}, "LC-ωPBE-D3(BJ) against ωB97M-V": {"on_each_member's_sign": {"agree": 2, "disagree": 0}, "on_each_pair's_order": {"agree": 0, "disagree": 0, "too_close_to_tell": 1}, "mean_difference": -1.05, "mean_absolute_difference_as_percent_of_the_mean_size": 1.9, "mean_absolute_difference_in_changes_between_members_as_percent_of_their_mean_size": null}, "ωB97M-V in C-PCM against ωB97M-V": {"on_each_member's_sign": {"agree": 2, "disagree": 0}, "on_each_pair's_order": {"agree": 0, "disagree": 0, "too_close_to_tell": 1}, "mean_difference": -0.25, "mean_absolute_difference_as_percent_of_the_mean_size": 2.1, "mean_absolute_difference_in_changes_between_members_as_percent_of_their_mean_size": null}}}, {"quantity": "the path's highest free energy above the separate reactants at 25 °C, in kJ/mol", "methods_and_checks": ["Each cluster is a free molecule, whose name gives the bond that breaks after a dash, or as atoms 1 and 2 of its SMILES, and one step's rate isn't a film's etch rate. The functionals' values are def2-TZVPD single points by PySCF 2.15.1, in SMD water unless another continuum is named, on B3LYP-D4's structures, which a learned potential proposed, and with B3LYP-D4's vibrations. Any CCSD(T) is Psi4 1.11's DLPNO, with MP2's correction to the basis limit and ωB97M-V's solvation. The separate reactants are the cluster alone, and the etchant with its waters, each at 1 mol/L but for water, which is pure. Every method's barrier is along the path whose top is the lowest found by ωB97M-V, though it may start from a minimum beside that path, and every method's highest free energy is on that same path, which needn't be the lowest by the other methods. These calculations missed their check against measurements. ωB97M-V's barriers are 13 kJ/mol (17%) off on average for molecules in water, and order 49 of 53 clearly different pairs rightly, but its differences are about as far off as the measured ones are large. Against films' etch rates it's 27 kJ/mol (30%) off for Si, Ge and their compounds, and 44 (54%) too low for metals' oxides. It orders only 24 of 35 clear pairs of films rightly, and wrongly makes nitride faster than silica in dilute HF, and Ge slower than Si in H₂O₂.", "A metal starts with at most four neighbours here, fewer than it has in many solids, and so may react far more easily than its film. Its levels include its uptake of water, which is taken to be fast, so they aren't like for like with a nonmetal's. It can take up only the case's own few waters, which it shares with any second metal, so it may still have too few."], "members": [{"member": "MoO₂(OH)–OMoO₂OH", "ωB97M-V": 25.4, "PBE0-D3(BJ)": 31.1, "r²SCAN-D4": 5.3, "LC-ωPBE-D3(BJ)": 27.4, "ωB97M-V in C-PCM": 9.1}, {"member": "WO₂(OH)–OWO₂OH", "ωB97M-V": -16.1, "PBE0-D3(BJ)": 2.3, "r²SCAN-D4": -20.3, "LC-ωPBE-D3(BJ)": -15.5, "ωB97M-V in C-PCM": -48.4}], "agreement": {"margin": 4.0, "all methods": {"on_each_member's_sign": {"agree": 1, "disagree": 0, "too_close_to_tell": 1}, "on_each_pair's_order": {"agree": 1, "disagree": 0}}, "PBE0-D3(BJ) against ωB97M-V": {"on_each_member's_sign": {"agree": 1, "disagree": 0, "too_close_to_tell": 1}, "on_each_pair's_order": {"agree": 1, "disagree": 0}, "mean_difference": 12.1, "mean_absolute_difference_as_percent_of_the_mean_size": 58.1, "mean_absolute_difference_in_changes_between_members_as_percent_of_their_mean_size": 30.6}, "r²SCAN-D4 against ωB97M-V": {"on_each_member's_sign": {"agree": 2, "disagree": 0}, "on_each_pair's_order": {"agree": 1, "disagree": 0}, "mean_difference": -12.1, "mean_absolute_difference_as_percent_of_the_mean_size": 58.6, "mean_absolute_difference_in_changes_between_members_as_percent_of_their_mean_size": 38.3}, "LC-ωPBE-D3(BJ) against ωB97M-V": {"on_each_member's_sign": {"agree": 2, "disagree": 0}, "on_each_pair's_order": {"agree": 1, "disagree": 0}, "mean_difference": 1.3, "mean_absolute_difference_as_percent_of_the_mean_size": 6.3, "mean_absolute_difference_in_changes_between_members_as_percent_of_their_mean_size": 3.4}, "ωB97M-V in C-PCM against ωB97M-V": {"on_each_member's_sign": {"agree": 2, "disagree": 0}, "on_each_pair's_order": {"agree": 1, "disagree": 0}, "mean_difference": -24.3, "mean_absolute_difference_as_percent_of_the_mean_size": 117.1, "mean_absolute_difference_in_changes_between_members_as_percent_of_their_mean_size": 38.6}}}, {"quantity": "the free energy of the whole reaction with the neutral reagent, between separate molecules with no explicit water at 25 °C, in kJ/mol", "methods_and_checks": ["Each cluster is a free molecule, whose name gives the bond that breaks after a dash, or as atoms 1 and 2 of its SMILES, and one step's rate isn't a film's etch rate. The functionals' values are def2-TZVPD single points by PySCF 2.15.1, in SMD water unless another continuum is named, on B3LYP-D4's structures, which a learned potential proposed, and with B3LYP-D4's vibrations. Any CCSD(T) is Psi4 1.11's DLPNO, with MP2's correction to the basis limit and ωB97M-V's solvation. The separate reactants are the cluster alone, and the etchant with its waters, each at 1 mol/L but for water, which is pure.", "Against eight measured equilibria, ωB97M-V's net reactions are 28 kJ/mol (109%) too favourable for the four in which HF replaces a borate's OH, and 6 (47%) off on average for the rest.", "Against the NBS tables (Wagman et al., J. Phys. Chem. Ref. Data 11, Suppl. 2, 1982), ωB97M-V in SMD hydrates a lone HF 14 kJ/mol (43%) too weakly, and a water 4 kJ/mol (16%) too strongly, which by itself makes the side with HF too high."], "members": [{"member": "MoO₂(OH)–OMoO₂OH", "ωB97M-V": -15.1, "PBE0-D3(BJ)": -8.4, "r²SCAN-D4": -15.9, "LC-ωPBE-D3(BJ)": -12.6, "CCSD(T)": 0.5, "ωB97M-V in C-PCM": -13.3}, {"member": "WO₂(OH)–OWO₂OH", "ωB97M-V": -12.1, "PBE0-D3(BJ)": -7.8, "r²SCAN-D4": -14.9, "LC-ωPBE-D3(BJ)": -10.4, "CCSD(T)": 1.3, "ωB97M-V in C-PCM": -11.5}], "agreement": {"margin": 4.0, "all methods": {"on_each_member's_sign": {"agree": 0, "disagree": 0, "too_close_to_tell": 2}, "on_each_pair's_order": {"agree": 0, "disagree": 0, "too_close_to_tell": 1}}, "PBE0-D3(BJ) against ωB97M-V": {"on_each_member's_sign": {"agree": 2, "disagree": 0}, "on_each_pair's_order": {"agree": 0, "disagree": 0, "too_close_to_tell": 1}, "mean_difference": 5.5, "mean_absolute_difference_as_percent_of_the_mean_size": 40.4, "mean_absolute_difference_in_changes_between_members_as_percent_of_their_mean_size": null}, "r²SCAN-D4 against ωB97M-V": {"on_each_member's_sign": {"agree": 2, "disagree": 0}, "on_each_pair's_order": {"agree": 0, "disagree": 0, "too_close_to_tell": 1}, "mean_difference": -1.8, "mean_absolute_difference_as_percent_of_the_mean_size": 13.2, "mean_absolute_difference_in_changes_between_members_as_percent_of_their_mean_size": null}, "LC-ωPBE-D3(BJ) against ωB97M-V": {"on_each_member's_sign": {"agree": 2, "disagree": 0}, "on_each_pair's_order": {"agree": 0, "disagree": 0, "too_close_to_tell": 1}, "mean_difference": 2.1, "mean_absolute_difference_as_percent_of_the_mean_size": 15.4, "mean_absolute_difference_in_changes_between_members_as_percent_of_their_mean_size": null}, "CCSD(T) against ωB97M-V": {"on_each_member's_sign": {"agree": 0, "disagree": 0, "too_close_to_tell": 2}, "on_each_pair's_order": {"agree": 0, "disagree": 0, "too_close_to_tell": 1}, "mean_difference": 14.5, "mean_absolute_difference_as_percent_of_the_mean_size": 106.6, "mean_absolute_difference_in_changes_between_members_as_percent_of_their_mean_size": null}, "ωB97M-V in C-PCM against ωB97M-V": {"on_each_member's_sign": {"agree": 2, "disagree": 0}, "on_each_pair's_order": {"agree": 0, "disagree": 0, "too_close_to_tell": 1}, "mean_difference": 1.2, "mean_absolute_difference_as_percent_of_the_mean_size": 8.8, "mean_absolute_difference_in_changes_between_members_as_percent_of_their_mean_size": null}}}]}